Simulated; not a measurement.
{"formula": "Ag2SnSiTe4", "space_group": "Fmm2", "property": "Raman spectrum", "method": {"name": "harmonic modes at Γ, from force constants by displacements in r²SCAN+rVV10, and Born charges and Raman tensors by perturbation theory in r²SCAN, with Placzek's formula for a powder's areas at 532 nm and 300 K, off resonance", "program": "The DFT code, with our own scripts for the modes, their symmetries and their areas", "known_error": "In our tests on 40 insulators, half of 110 measured Raman lines were met within 1.4%, and nine in ten within 7%."}, "notes": ["Strongest means of largest area. Widths aren't calculated, and a narrow line may stand taller.", "Only a few kinds of bond are examined in naming a mode's motion, so it may also stretch others.", "Stability away from Γ wasn't calculated.", "The values leave out spin–orbit coupling.", "The remaining notes are on the crystal's structure and ground state.", "r²SCAN+rVV10 puts Cu's and Ag's filled d levels too high, so such a compound's gap is typically 0.6 to 1.1 eV too narrow, and can close."], "caution": "Some of these results are doubtful; see the notes after them.", "values": {"lines_allowed_by_symmetry": 21, "strongest_line_cm-1": null, "strongest_line_percent_of_area": null, "strongest_line_efficiency_1e-9_per_cm_per_sr": null, "total_efficiency_1e-9_per_cm_per_sr": null, "lines": [{"frequency_cm-1": 19, "symmetry": "B1", "area_percent_of_strongest": null, "kinetic_energy_and_motion": "Te 41%, Sn 33%, Ag 25%"}, {"frequency_cm-1": 30, "symmetry": "B2", "area_percent_of_strongest": null, "kinetic_energy_and_motion": "Te 50%, Ag 35%, Sn 15%"}, {"frequency_cm-1": 37, "symmetry": "A2", "area_percent_of_strongest": null, "kinetic_energy_and_motion": "Ag 74%, Te 26%"}, {"frequency_cm-1": 52, "symmetry": "B2", "area_percent_of_strongest": null, "kinetic_energy_and_motion": "Ag 66%, Te 27%"}, {"frequency_cm-1": 59, "symmetry": "A1", "area_percent_of_strongest": null, "kinetic_energy_and_motion": "Sn 46%, Te 42%"}, {"frequency_cm-1": 61, "symmetry": "B1", "area_percent_of_strongest": null, "kinetic_energy_and_motion": "Ag 47%, Te 46%"}, {"frequency_cm-1": 96, "symmetry": "B1", "area_percent_of_strongest": null, "kinetic_energy_and_motion": "Ag 63%, Te 25%; stretches Ag–Te"}, {"frequency_cm-1": 98, "symmetry": "A1", "area_percent_of_strongest": null, "kinetic_energy_and_motion": "Ag 55%, Te 41%; stretches Ag–Te"}, {"frequency_cm-1": 101, "symmetry": "A1", "area_percent_of_strongest": null, "kinetic_energy_and_motion": "Te 89%; bends SiTe₄ groups"}, {"frequency_cm-1": 106, "symmetry": "B2", "area_percent_of_strongest": null, "kinetic_energy_and_motion": "Sn 67%, Te 32%; stretches Sn–Te"}, {"frequency_cm-1": 111, "symmetry": "A2", "area_percent_of_strongest": null, "kinetic_energy_and_motion": "Te 100%; turns SiTe₄ groups"}, {"frequency_cm-1": 119, "symmetry": "B2", "area_percent_of_strongest": null, "kinetic_energy_and_motion": "Te 63%, Ag 35%; stretches Ag–Te"}, {"frequency_cm-1": 120, "symmetry": "B1", "area_percent_of_strongest": null, "kinetic_energy_and_motion": "Te 56%, Sn 34%; stretches Sn–Te"}, {"frequency_cm-1": 130, "symmetry": "B1", "area_percent_of_strongest": null, "kinetic_energy_and_motion": "Te 62%, Ag 30%; stretches Ag–Te"}, {"frequency_cm-1": 133, "symmetry": "B2", "area_percent_of_strongest": null, "kinetic_energy_and_motion": "Te 61%, Ag 39%; stretches Ag–Te"}, {"frequency_cm-1": 138, "symmetry": "A2", "area_percent_of_strongest": null, "kinetic_energy_and_motion": "Te 75%, Ag 25%; bends SiTe₄ groups"}, {"frequency_cm-1": 140, "symmetry": "A1", "area_percent_of_strongest": null, "kinetic_energy_and_motion": "Te 68%, Sn 31%; stretches Sn–Te"}, {"frequency_cm-1": 158, "symmetry": "A1", "area_percent_of_strongest": null, "kinetic_energy_and_motion": "Te 91%; stretches Si–Te symmetrically"}, {"frequency_cm-1": 315, "symmetry": "B1", "area_percent_of_strongest": null, "kinetic_energy_and_motion": "Si 88%; stretches Si–Te antisymmetrically"}, {"frequency_cm-1": 344, "symmetry": "A1", "area_percent_of_strongest": null, "kinetic_energy_and_motion": "Si 88%; stretches Si–Te antisymmetrically"}, {"frequency_cm-1": 354, "symmetry": "B2", "area_percent_of_strongest": null, "kinetic_energy_and_motion": "Si 90%; stretches Si–Te antisymmetrically"}], "optical_modes_by_where_symmetry_allows_them": {"Raman": "3A2", "Raman and infrared": "6A1 + 6B1 + 6B2"}, "mean_electronic_permittivity": 12.91}, "structure": {"cell": {"a": 8.393, "b": 10.128, "c": 11.712}, "sites": [["Ag", "8b", 0.25, 0.25, 0], ["Sn", "4a", 0, 0, 0.2207], ["Si", "4a", 0, 0, 0.7647], ["Te", "8c", 0, 0.2112, 0.6557], ["Te", "8d", 0.2421, 0, 0.8972]], "relaxed_in": "r²SCAN+rVV10", "starting_structure": "a calculated one from the Alexandria database"}, "ground_state": {"method": "r²SCAN+rVV10", "program": "dft", "energy_above_hull_meV_per_atom": 71, "magnetic_order": "none"}, "notes_on_the_results": {"notes": ["In r²SCAN+rVV10 the least direct gap is only 0.50 eV, under our limit of 0.7 eV, below which a response of third order depends strongly on the gap, and may not be converged. So the lines' areas are unsettled, and nothing that rests on them counts as a value.", "Its lines under 50 cm⁻¹ aren't counted among the strongest, in the shares or in the efficiencies. They lie close to the laser's own line, and their areas go nearly as the inverse square of an unsure frequency. As calculated, and in percent of the strongest line above 50 cm⁻¹, those areas are under 1 at 19, 6 at 30 and under 1 at 37 cm⁻¹.", "By the unsettled areas, the line of largest area above 50 cm⁻¹, at 101 cm⁻¹ and of symmetry A1, has an efficiency of 148050 × 10⁻⁹ per cm and steradian, and 50% of the area of all the transverse lines above 50 cm⁻¹. Together, they have 298843 × 10⁻⁹ per cm and steradian.", "In the vibration at 101 cm⁻¹, with the largest move of an atom taken as 0.1 Å, the first-order changes of length include +0.01 to +0.02 Å for Si–Te (2.49 to 2.56 Å long), 0.00 to +0.05 Å for Ag–Te (2.80 to 2.81 Å long) and −0.09 to −0.03 Å for Sn–Te (2.99 to 3.02 Å long, and changing most at 3.02).", "For the three strongest lines above 50 cm⁻¹ by the unsettled areas, the sites with at least 15% of the kinetic energy are: Te1 (81%) in the A1 line at 101 cm⁻¹; Te1 (55%) and Te2 (36%) in the A1 line at 158 cm⁻¹; Ag (55%) and Te2 (29%) in the A1 line at 98 cm⁻¹. An element's sites are numbered in the structure's order.", "With a least direct gap of only 0.50 eV in r²SCAN+rVV10, the Raman strengths are rough, and in our test a gap of 1.2 eV gave ZnO the wrong strongest line. They grow fast as a gap narrows, so any error in the gap shows in them, and a laser of 2.33 eV that is near the real gap, or above it, gives other strengths, by resonance.", "The lowest frequency is too near zero to tell whether the crystal would distort, since for such a vibration a real one under 20 cm⁻¹ can't be told from an imaginary one.", "Polar modes are given at their transverse frequencies, with only the Raman area that is scattered within about 15 cm⁻¹ of those. Their longitudinal and oblique waves scatter at other frequencies, up to 363 cm⁻¹, and are left out of the lines, the total and the shares."]}, "run_times": {"this_property": ["r²SCAN+rVV10 finite-difference Γ-point phonons with their ground state (8 atoms, 192 k-points): 2.8 min on 16 vCPUs (Intel Xeon).", "r²SCAN DFPT permittivity and Born charges with their ground state (8 atoms, 192 k-points, 864-point k-mesh for the density and further k-points of its own for the field's response): 4.8 min on 16 vCPUs (AMD EPYC).", "r²SCAN DFPT Raman tensors and χ⁽²⁾ with their ground state (8 atoms, 4×4×4 k-mesh, 9×9×9 k-mesh for the density and further k-points of its own for the field's response): 13 min on 16 vCPUs (AMD EPYC).", "Together these used 5.4 vCPU-hours."]}}